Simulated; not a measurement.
{"step": "Ru(chd)(CO)2* → Ru(CO)2* + chd*", "abbreviations": {"chd": "1,3-cyclohexadiene, C6H8"}, "face": "CsCl-type RuSi(110)", "about": "Part of a network of reactions for the thermal atomic layer deposition of RuSi on itself. The slab was cut from the crystal at rev-vdW-DF2's lattice (a = 2.931 Å), and is 6.3 Å thick, with its lowest 50% of atoms held and Ru and Si outermost. In rev-vdW-DF2 it had the lowest surface energy of 8 endings of 5 low-index faces that aren't polar, each in its smallest cell, at chemical potentials midway between those of the film's equilibria with its two neighbouring solids. In rev-vdW-DF2's tests of this slab with Cl, CO and an adatom, a finer k-mesh than the energies' moved an energy of adsorption by up to 0.03 eV (1.5%), a wider cell (where the site was the same) by 0.02 eV (1.1%), and more held layers by 0.04 eV (2.2%), where the percentages are of those energies' mean size. The film is taken to be this form of the crystal, though it may grow in another, or be amorphous.", "method": "Plane-wave PAW DFT in our DFT code. rev-vdW-DF2 made the structures and vibrations, from starts that learned potentials proposed, and r²SCAN+rVV10, optB88-vdW and RPBE are single points on those structures. optB88-vdW is close kin to rev-vdW-DF2, so their agreement shows little, and RPBE has no dispersion, so it binds large fragments too weakly. A star marks what is adsorbed. Each fragment is alone in its cell on a clean face, where a film that grows is crowded and rough. Energies are electronic, with no zero-point energy unless they say so. The slab is Ru56Si56, with its lowest 56 atoms held, in a cell of 1.70 nm² by 25 Å, with a dipole correction. Its k-mesh is 2×2 shifted for structures and 3×3 for energies, which are extrapolated from a Gaussian smearing of 0.2 eV. Each energy had a search for lower electronic states. rev-vdW-DF2's also tested for a magnet, and the other methods have spin only where it found one. Wavenumbers are with the slab held still, so by the reduced mass the stretch of a bond to one of its atoms is too low, by up to about half where that atom is much the lighter. Reactants and products are each at their lowest found, and apart, from runs that aren't among those timed here. Atoms count as bonded within 1.22 times the sum of their covalent radii plus 0.1 Å, and hollows of different stacking aren't told apart.", "search": "The learned potential PET-MAD began 32 scans, and refined the lowest, which it also tried at 24 other places. Another learned potential climbed from 32 copies of the lowest tops. DFT tried 5 of the lowest paths, and a lower one may exist. Moves between sites and conformers are taken to be faster than the step. One calculator jumped between all these structures, which is the likely cause of any warning on its trajectory's energy.", "known_errors": ["Against 15 barriers of small molecules on Ru, Rh, Ir and NiAl, derived from measurements (three are those of functionals that match molecular beams, one of them RPBE), the mean absolute error was 0.41 eV (46% of the mean size) in rev-vdW-DF2, 0.50 (55%) in r²SCAN+rVV10, 0.35 (39%) in optB88-vdW and 0.16 (18%) in RPBE. On average rev-vdW-DF2 put the 7 from the gas 0.56 eV (77%) too low, the 5 splittings on the surface 0.29 eV (31%) too low and the 3 recombinations 0.28 eV (22%) too high. In rev-vdW-DF2, 29 differences between them of over 0.2 eV (0.87 on average) were 58% off, and 86% had the right sign. So rev-vdW-DF2 missed our pass mark (0.2 eV and 25%, with differences under 50% off and 85% right in sign). RPBE met it. Trends between faces are barely tested. No measured case had a halogen, a precursor or a large ligand, or was on Mo or a silicide.", "In all 26 whole reactions that were checked against tabulated enthalpies (of metal halides, carbonyls and RuO₄), all four methods put the way from the gaseous precursor to the film too far uphill, by a mean 1.6 to 1.9 eV a molecule (47% to 57% of the mean size). Their spread doesn't show this error, and how it's shared among the steps is unknown.", "A random 162 steps were searched again on PET-MAD alone, about three times as hard and from another seed. In rev-vdW-DF2 its top was over 0.1 eV lower (about 14% of a typical barrier) in 24, and that much higher in 11. Only 10 of the lower ones were converged saddles that lead to the products, and those were at most 0.5 eV lower.", "As a test of the program alone, VASP made r²SCAN+rVV10 single points on the same structures for 1099 steps of smaller fragments without spin. Its barriers differed from our DFT code's by a mean 0.004 eV (0.6% of their mean size), and by at most 0.03."], "outcome": "The top is a saddle that was converged on DFT's forces, with a negative curvature along its mode. DFT relaxations from its two sides gave the structures before and after it. Those could stop at 0.05 eV/Å, so either may be a shelf and no true minimum.", "top_above_the_reactants_eV": {"rev-vdW-DF2": 1.33, "r²SCAN+rVV10": 1.46, "optB88-vdW": 1.35, "RPBE": 1.44, "range": "0.13 eV, 9% of their mean size (0.13 eV without RPBE)"}, "reaction_energy_eV": {"rev-vdW-DF2": 0.15, "r²SCAN+rVV10": 0.1, "optB88-vdW": 0.21, "RPBE": 0.23, "range": "0.13 eV, 75% of their mean size (0.11 eV without RPBE)", "signs": "agree"}, "rates": {"about": "By transition-state theory, at kT/h over the highest in free energy of the top and the two sides, with no tunnelling, diffusion or count of equivalent paths. Where two fragments meet, a constant is per site, and is to be multiplied by both coverages. The adsorbate's atoms vibrate harmonically on a rigid slab, with imaginary modes and those under 50 cm⁻¹ raised to that, which understates the entropy of what is loosely bound.", "°C": [200, 300, 400], "forward": {"rev-vdW-DF2_zero_point_change_to_the_top_eV": -0.06, "rev-vdW-DF2_prefactor_over_the_top_at_300_°C_per_s": "4.8e+12", "log10_rate_constant_per_s": {"rev-vdW-DF2": [-1.0, 1.4, 3.2], "r²SCAN+rVV10": [-2.3, 0.4, 2.2], "optB88-vdW": [-1.2, 1.3, 3.0], "RPBE": [-2.1, 0.5, 2.4], "range": [1.3, 1.0, 1.0], "range_without_RPBE": [1.3, 1.0, 1.0]}}, "backward": {"rev-vdW-DF2_zero_point_change_to_the_top_eV": -0.05, "rev-vdW-DF2_prefactor_over_the_top_at_300_°C_per_s": "3.8e+12", "log10_rate_constant_per_s": {"rev-vdW-DF2": [0.5, 2.6, 4.1], "r²SCAN+rVV10": [-1.4, 1.0, 2.8], "optB88-vdW": [0.9, 2.9, 4.4], "RPBE": [0.2, 2.3, 3.9], "range": [2.3, 1.9, 1.6], "range_without_RPBE": [2.3, 1.9, 1.6]}}}, "in_rev-vdW-DF2": {"apart": {"Ru(chd)(CO)2*": "Ru to 2 Ru and 1 Si; C to 1 Ru (×2)", "Ru(CO)2*": "Ru to 2 Ru and 2 Si; C to 1 Ru", "chd*": "C to 1 Ru (×4)"}, "along_the_path": {"before": {"eV_against_the_top_on_the_structures_mesh": -0.63, "parting_Ru1–C4_Å": 2.23, "bonded": "Ru to 2 Ru and 2 Si; C to 1 Ru (×5)"}, "top": {"eV_against_the_top_on_the_structures_mesh": 0.0, "parting_Ru1–C4_Å": 2.99, "bonded": "Ru to 2 Ru and 1 Si; C to 1 Ru (×5)"}, "after": {"eV_against_the_top_on_the_structures_mesh": -0.36, "parting_Ru1–C4_Å": 3.65, "bonded": "Ru to 2 Ru and 1 Si; C to 1 Ru (×5)"}}, "at_the_top": {"bonds_to_the_slab_Å": {"Ru1–Si(s)": [2.27], "Ru1–Ru(s)": [2.8, 2.96], "C2–Ru(s)": [2.31], "C4–Ru(s)": [2.29], "C6–Ru(s)": [2.35], "C14–Ru(s)": [2.34], "C16–Ru(s)": [2.13]}, "own_bonds_Å": {"C2–C4": 1.48, "C4–C6": 1.41, "C6–C8": 1.51, "C8–C11": 1.55, "C2–C14": 1.41, "C11–C14": 1.51, "Ru1–C16": 1.94, "C16–O17": 1.19, "Ru1–C18": 1.87, "C18–O19": 1.16}, "bader_charge_e": -0.84, "bader_charges_e": {"Ru1": 0.03, "C2": -0.11, "C4": -0.12, "C6": -0.1, "C8": 0.03, "C11": 0.03, "C14": -0.1, "C16": 0.7, "O17": -1.1, "C18": 0.83, "O19": -1.12}, "work_function_eV": {"clean": 5.13, "with_it": 4.9}, "d_band_centre_of_the_bonded_atoms_when_clean_eV": -1.32, "largest_move_of_a_slab_atom_Å": 0.25, "wavenumbers_cm-1": "30i 40 61 67 91 100 111 127 181 182 195 213 267 281 330 369 378 385 426 485 506 519 526 536 747 776 802 810 840 869 877 962 965 999 1047 1112 1154 1186 1229 1260 1293 1324 1355 1406 1413 1437 1463 1751 1925 2723 2856 2874 2914 2933 3045 3055 3061", "structure_Å": "Ru1 0.00 0.00 1.92; C2 1.57 3.75 2.17; H3 2.50 3.22 2.40; C4 0.33 2.96 2.20; H5 0.44 1.93 2.61; C6 -0.93 3.59 2.33; H7 -1.76 2.95 2.62; C8 -1.03 5.01 2.84; H9 -1.40 4.92 3.88; H10 -1.82 5.56 2.31; C11 0.28 5.83 2.86; H12 0.53 6.09 3.91; H13 0.12 6.81 2.36; C14 1.52 5.15 2.32; H15 2.46 5.64 2.58; C16 1.73 -0.88 2.01; O17 2.40 -1.34 2.88; C18 -1.27 -0.89 2.97; O19 -2.01 -1.55 3.59; Si(s) -0.70 0.49 -0.18; Ru(s) 1.91 -0.48 -0.07; Ru(s) -0.50 -2.10 -0.10; Ru(s) 1.83 4.65 0.06; Ru(s) -0.55 3.02 0.08"}}, "notes": ["Whatever has over nine atoms other than H is in a wider cell than the rest. Each energy is taken against its own cell's clean slab."], "run_times": ["a search for a fragment's poses with the learned potential PET-MAD (131 atoms): 1,238 s on 16 vCPUs (AMD EPYC).", "a search for a step's saddles with the learned potential PET-MAD (131 atoms): 2,826 s on 16 vCPUs (AMD EPYC).", "rev-vdW-DF2 search for a saddle and its ends in our DFT code, with the learned potential PET-MAD choosing the steps, 2 runs (131 atoms): 697 to 18,572 s each on 16 vCPUs (AMD EPYC, Intel Xeon).", "rev-vdW-DF2 relaxation of a slab in our DFT code (112 atoms): 51 s on 16 vCPUs (AMD EPYC).", "rev-vdW-DF2 single point on a slab in our DFT code, with a search for lower electronic states, 3 runs (112 to 131 atoms): 32 to 483 s each on 16 vCPUs (AMD EPYC).", "r²SCAN+rVV10 single point on a slab in our DFT code, with a search for lower electronic states, 2 runs (112 to 131 atoms): 232 to 416 s each on 16 vCPUs (AMD EPYC).", "optB88-vdW single point on a slab in our DFT code, with a search for lower electronic states, 2 runs (112 to 131 atoms): 64 to 160 s each on 16 vCPUs (AMD EPYC, Intel Xeon).", "RPBE single point on a slab in our DFT code, with a search for lower electronic states, 2 runs (112 to 131 atoms): 51 to 265 s each on 16 vCPUs (AMD EPYC, Intel Xeon).", "searches for saddles and their ends with a learned potential, and not DFT (131 atoms): 51 s on one shared H100.", "rev-vdW-DF2 force constants of an adsorbate by finite differences in our DFT code, 4 runs (131 atoms): 709 to 2,742 s each on 16 vCPUs (AMD EPYC, Intel Xeon)."]}